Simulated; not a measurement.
{"formula": "ScO2", "space_group": "C2/m", "property": "band gap under pressure", "method": {"name": "r²SCAN, from cells of slightly less and more volume with the shape and atoms relaxed, at 0 K", "program": "dft", "known_error": "In our tests of r²SCAN on nine mostly stiff crystals without moments, the gap's dE/d ln V was on average 1.0 eV from the measured one and its dE/dP 7 meV per GPa, though a soft crystal's error per GPa can be many times that."}, "notes": ["The remaining notes are on the crystal's structure and ground state.", "The gap in r²SCAN is typically 20 to 30% too narrow, by our tests."], "values": {"gap_slope_with_pressure_meV_per_GPa": 17.3, "gap_slope_with_log_volume_eV": -3.29, "least_direct_gap_slope_with_log_volume_eV": -3.0, "hydrostatic_bulk_modulus_GPa": 190}, "structure": {"cell": {"a": 6.569, "b": 3.368, "c": 5.746, "beta": 95.8}, "sites": [["Sc", "4i", 0.1784, 0, 0.2254], ["O", "4i", 0.1426, 0, 0.8536], ["O", "4i", 0.4012, 0, 0.5452]], "relaxed_in": "r²SCAN", "starting_structure": "a calculated one from the Open Quantum Materials Database"}, "ground_state": {"method": "r²SCAN", "program": "dft", "energy_above_hull_meV_per_atom": 77, "band_gap_eV": 3.93, "magnetic_order": "none"}, "notes_on_the_results": {"notes": ["With 2% less and more volume (steps of 0.02 in ln V), and the shape and atoms relaxed, the pressure changes by +3.96 and −3.64 GPa, which is a bulk modulus of 190 GPa. Each 1% of volume changes a by 0.23%, b by 0.40% and c by 0.36%, and the angles too.", "The r²SCAN gap changes by +63 meV when squeezed and by −68 meV when stretched, so dE/d ln V is −3.29 eV and dE/dP is 17.3 meV per GPa.", "The least direct gap changes by +58 meV when squeezed and by −62 meV when stretched, so its dE/d ln V is −3.00 eV and its dE/dP is 15.8 meV per GPa."]}, "run_times": {"this_property": ["r²SCAN relaxation in a fixed cell, 7 runs (6 atoms, 588 k-points): from 5 s (1 step) to 13 s (5 steps) on 16 vCPUs (AMD EPYC), summing to 60 s.", "r²SCAN single point with band energies, 3 runs (6 atoms, 160 k-points, bands at 110 k-points): 5 to 6 s each on 4 vCPUs (AMD EPYC), summing to 16 s.", "Together these used 17 vCPU-minutes."]}}